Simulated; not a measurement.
{"formula": "K2Ni2CoO6", "space_group": "C2/m", "property": "relaxed structure and formation energy", "method": {"name": "r²SCAN+U (U = 2.4 eV on Ni and 2.3 eV on Co)", "program": "dft", "known_error": "On oxides and halides with a U in our tests, it missed measured formation enthalpies by 0.03 eV per atom and volumes by 1% on average. Its competing phases and elements may have used any of our builds. Put on one zero, their energies agreed within 0.13 meV per atom in nine of ten, but about one magnetic run in fifty ended in another state."}, "notes": ["The hull is built from a list of measured and predicted phases of these elements, in the same method. Most of those were relaxed by a learned potential and then loosely by DFT, which in a few left the potential's cell as it was.", "The energies of the metals with a U, and of O₂, F₂ and Cl₂, each have a shift that is fitted to measured formation enthalpies.", "A label such as O1 counts that element's sites, in the structure's order.", "The formation energy is relative to bcc K, Ni's fitted energy, Co's fitted energy and O₂'s fitted energy.", "Our list of phases has no other structure of this formula, so none was compared.", "Its gap is called direct or indirect in the zone of the magnetic cell, which is twice as large as the crystal's primitive cell and folds its bands.", "In our tests on oxides, the gap in r²SCAN with a U missed measured ones by 0.5 eV on average, and was about as often too wide as too narrow.", "r²SCAN+U can choose the wrong magnetic order, or give one to a crystal that really has none."], "caution": "Some of these results are doubtful; see the notes after them.", "structure": {"cell": {"a": 5.207, "b": 8.456, "c": 6.361, "beta": 107.55}, "sites": [["K", "4g", 0, 0.1737, 0], ["Ni", "4h", 0, 0.3331, 0.5], ["Co", "2c", 0, 0, 0.5], ["O", "4i", 0.2716, 0, 0.345], ["O", "8j", 0.2049, 0.164, 0.6643]], "relaxed_in": "r²SCAN+U (U = 2.4 eV on Ni and 2.3 eV on Co)", "before_relaxation": {"source": "a guess, made by putting other elements into a known structure and scaling its cell", "space_group": "C2/m", "cell": {"a": 5.459, "b": 9.257, "c": 5.889, "beta": 109}, "sites": [["K", "4g", 0, 0.1745, 0], ["Ni", "4h", 0, 0.3361, 0.5], ["Co", "2c", 0, 0, 0.5], ["O", "4i", 0.2449, 0, 0.3058], ["O", "8j", 0.2241, 0.1612, 0.693]]}}, "values": {"formation_energy_eV_per_atom": -1.224, "energy_above_hull_meV_per_atom": 50, "band_gap_eV": 0.73, "gap_is_direct": false, "least_direct_gap_eV": 0.76, "density_g_per_cm3": 4.36, "volume_Å3_per_atom": 12.14, "magnetic_order": "antiferromagnetic", "kind_of_order_is_decided_in_this_method": true, "net_moment_μB_per_formula_unit": 0.0, "dimensions_of_bonding": 3, "is_polar": false, "nearest_neighbours_Å": {"Co–O": 1.87, "Ni–O": 1.9, "K–O": 2.61}, "neighbours": {"K": "6 O (2 at 2.61 and 4 at 2.66 Å)", "Ni": "6 O (2 at 1.90, 2 at 1.92 and 2 at 2.10 Å) [NiO₆ octahedron, uneven bonds, angles 79 to 100°]", "Co": "6 O (4 at 1.87 and 2 at 1.95 Å) [CoO₆ octahedron, angles 84 to 96°]", "O1": "2 Ni at 1.92 Å, 1 Co at 1.95 Å and 2 K at 2.66 Å", "O2": "1 Co at 1.87 Å, 2 Ni at 1.90 and 2.10 Å and 2 K at 2.61 and 2.66 Å"}, "shortest_distances_of_other_pairs_Å": {"Ni–Co": 2.82, "Ni–Ni": 2.82, "K–K": 2.91, "K–Ni": 3.45, "K–Co": 3.5}, "lowest_mixture_of_other_formulas": [{"formula": "KNi2O4", "space_group": "P2_1/m", "share_of_atoms": 0.495, "formation_energy_eV_per_atom": -1.169, "structure_is_from": "our own calculations"}, {"formula": "K2CoO3", "space_group": "Cmce", "share_of_atoms": 0.242, "formation_energy_eV_per_atom": -1.427, "structure_is_from": "Alexandria"}, {"formula": "K3Co5O10", "space_group": "P1", "share_of_atoms": 0.182, "formation_energy_eV_per_atom": -1.373, "structure_is_from": "our own calculations"}, {"formula": "NiO", "space_group": "Fm-3m", "share_of_atoms": 0.081, "formation_energy_eV_per_atom": -1.234, "structure_is_from": "the Materials Project"}], "energy_above_that_mixture_meV_per_atom": 50}, "notes_on_the_results": {"notes": ["DFT reaches this structure both by itself and after a learned potential has taken the relaxation's first steps. No distortion of lower symmetry was looked for, except any that an order of spins or orbitals brings, so the crystal may be unstable against one.", "Through its 6 O, Ni shares edges with 3 Ni and 3 Co. Through its 6 O, Co shares edges with 6 Ni. That count leaves out K.", "Occupations of the d shells' natural orbitals, out of 1 for each spin, with U = 2.3 eV on Co and 2.4 eV on Ni: Ni, majority 1.00 × 3, 0.99, 0.61 and minority 1.00, 0.99 × 2, 0.35, 0.24; Co, majority 1.00, 0.99 × 2, 0.54, 0.53 and minority 0.99 × 2, 0.48, 0.34, 0.22.", "The electrons with a U may settle in several states, and this is the lowest that a search found in this cell."]}, "run_times": {"relaxation_and_ground_state": ["The learned potential PET-OMat, first guess at the structure, which DFT may not use (11 atoms): 6 s on 4 vCPUs (AMD EPYC).", "r²SCAN+U single point, 26 runs: from 11 s (11 atoms, 135 k-points, light settings) to 55 s (11 atoms, 84 k-points, spin-polarised) on 4 vCPUs (Intel Xeon), summing to 12 min.", "r²SCAN+U single point, 24 runs (spin-polarised): from 8 s (22 atoms, 90 k-points, light settings) to 32 s (11 atoms, 192 k-points, light settings) on 16 vCPUs, summing to 7.5 min.", "r²SCAN+U search for the lowest filling of the orbitals, 4 runs (spin-polarised, light settings): from 24 s (22 atoms, 12 k-points) to 7.4 min (11 atoms, 3×3×3 k-mesh) on 4 vCPUs (Intel Xeon), summing to 16 min.", "r²SCAN+U single point (11 atoms, 63 k-points, spin-polarised): 51 s on 4 vCPUs (Intel Xeon).", "r²SCAN+U single point, 2 runs (11 atoms, 192 k-points, spin-polarised, light settings): 36 s each on 16 vCPUs (Intel Xeon).", "r²SCAN+U relaxation, 9 runs: from 8 s (11 atoms, 135 k-points, spin-polarised, 7 steps) to 1.9 min (11 atoms, 245 k-points, spin-polarised, 12 steps) on 16 vCPUs, summing to 5.0 min.", "r²SCAN+U single point with band energies, 3 runs (22 atoms, 147 k-points, spin-polarised): from 12 s (bands at 34 k-points) to 59 s (bands at 157 k-points) on 16 vCPUs, summing to 84 s.", "Together these used 6.0 vCPU-hours."]}}